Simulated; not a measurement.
{"formula": "Ga2Te2S", "space_group": "Imm2", "property": "Seebeck coefficient against doping and temperature", "of": {"carriers": "holes"}, "method": {"name": "Boltzmann equation at a constant relaxation time, on r²SCAN's bands with spin–orbit coupling and without rVV10", "program": "The DFT code and BoltzTraP2 26.3.1", "known_error": "In our only tests with gaps over 1 eV in r²SCAN, on three oxides and TiCoSb, whose gaps reach 2.2 eV, it fell short of all 14 measured coefficients, typically by a third."}, "notes": ["BoltzTraP2 interpolated the bands from 473 k-points that symmetry leaves distinct, and misses further points near the edges by about 2 meV.", "Each mass is that of one parabolic band with as many holes and the same conductivity or Seebeck coefficient.", "The values without an axis are for grains of all orientations side by side.", "While one sign of carrier conducts, the coefficient depends on how the relaxation time changes with energy, and not on its length. The second set of values has scattering in proportion to the density of states, which in doped crystals missed measurements by more, nearly always falling short, and sometimes had the wrong sign.", "Doping only moves the Fermi level in the static crystal's bands, which is crude at 10²¹ per cm³. Phonon drag and polarons are left out, and whether the crystal can be so doped or so heated isn't calculated.", "The remaining notes are on the crystal's structure and ground state.", "The gap in r²SCAN+rVV10 is typically 20 to 30% too narrow, by our tests.", "With spin–orbit coupling a gap in r²SCAN+rVV10 is usually too narrow, so it needn't be nearer the real one than the gap without."], "values": {"net_doping_per_cm3": [1e+18, 1e+19, 1e+20, 1e+21], "seebeck_coefficient_microvolt_per_K": {"300 K": [446, 260, 131, 58], "600 K": [604, 408, 234, 110], "900 K": [693, 496, 307, 151]}, "seebeck_coefficient_with_scattering_by_density_of_states_microvolt_per_K": {"300 K": [346, 161, 47, 11], "600 K": [475, 281, 117, 32], "900 K": [560, 364, 181, 60]}, "seebeck_coefficient_by_axis_microvolt_per_K": {"a": {"300 K": [437, 250, 116, 55], "600 K": [584, 389, 216, 106], "900 K": [677, 480, 292, 146]}, "b": {"300 K": [450, 267, 150, 63], "600 K": [628, 433, 258, 117], "900 K": [714, 517, 326, 159]}, "c": {"300 K": [460, 274, 136, 56], "600 K": [608, 412, 234, 105], "900 K": [691, 494, 304, 146]}}, "conductivity_over_relaxation_time_1e18_per_ohm_m_s": {"300 K": [0.043, 0.41, 3.4, 28], "600 K": [0.034, 0.34, 3.2, 26], "900 K": [0.029, 0.29, 2.8, 24]}, "conductivity_over_relaxation_time_by_axis_1e18_per_ohm_m_s": {"a": {"300 K": [0.064, 0.61, 4.6, 30], "600 K": [0.045, 0.44, 4.0, 29], "900 K": [0.035, 0.35, 3.3, 27]}, "b": {"300 K": [0.034, 0.32, 2.9, 32], "600 K": [0.031, 0.3, 3.0, 30], "900 K": [0.029, 0.29, 2.9, 28]}, "c": {"300 K": [0.03, 0.3, 2.7, 22], "600 K": [0.026, 0.26, 2.5, 20], "900 K": [0.023, 0.23, 2.2, 19]}}, "undoped_seebeck_coefficient_microvolt_per_K": {"900 K": -422}, "undoped_seebeck_coefficient_with_scattering_by_density_of_states_microvolt_per_K": {"900 K": -531}, "undoped_seebeck_coefficient_by_axis_microvolt_per_K": {"a": {"900 K": -316}, "b": {"900 K": -625}, "c": {"900 K": -60}}, "undoped_conductivity_over_relaxation_time_1e18_per_ohm_m_s": {"900 K": 0.0004}, "undoped_conductivity_over_relaxation_time_by_axis_1e18_per_ohm_m_s": {"a": {"900 K": 0.00042}, "b": {"900 K": 0.00058}, "c": {"900 K": 0.0002}}, "undoped_carriers_of_each_sign_per_cm3": {"900 K": 4200000000000000.0}, "fermi_level_below_the_valence_band_top_eV": {"300 K": [-0.06, 0.0, 0.09, 0.27], "600 K": [-0.21, -0.09, 0.05, 0.25], "900 K": [-0.39, -0.21, -0.02, 0.22]}, "conductivity_mass_in_electron_masses": {"300 K": [0.66, 0.69, 0.82, 1.0], "600 K": [0.83, 0.84, 0.89, 1.1], "900 K": [0.97, 0.97, 1.0, 1.2]}, "seebeck_mass_in_electron_masses": {"300 K": [0.69, 0.74, 1.1, 2.0], "600 K": [1.2, 1.2, 1.4, 2.0], "900 K": [1.6, 1.6, 1.7, 2.1]}, "highest_power_factor_over_relaxation_time_1e10_W_per_m_K2_s": {"300 K": 9.6, "600 K": 32, "900 K": 56}, "doping_at_that_power_factor_per_cm3": {"300 K": 1e+21, "600 K": 1e+21, "900 K": 1e+21}, "seebeck_coefficient_at_that_power_factor_microvolt_per_K": {"300 K": 58, "600 K": 110, "900 K": 151}, "with_a_coefficient_of_at_least_100_microvolt_per_K": {"highest_power_factor_over_relaxation_time_1e10_W_per_m_K2_s": {"300 K": 7.6}, "doping_at_that_power_factor_per_cm3": {"300 K": 2e+20}, "seebeck_coefficient_at_that_power_factor_microvolt_per_K": {"300 K": 101}}, "gap_of_these_bands_eV": 1.59}, "structure": {"cell": {"a": 4.109, "b": 11.98, "c": 5.752}, "sites": [["Ga", "4d", 0, 0.1501, 0], ["Te", "4d", 0, 0.3463, 0.2066], ["S", "2a", 0, 0, 0.2287]], "relaxed_in": "r²SCAN+rVV10", "starting_structure": "a calculated one, made by putting other elements into a structure from the Materials Project or the Crystallography Open Database and relaxing it with the learned potential PET-OMat"}, "ground_state": {"method": "r²SCAN+rVV10", "program": "dft", "energy_above_hull_meV_per_atom": 35, "magnetic_order": "none"}, "notes_on_the_results": {"notes": ["The bands have a gap of 1.59 eV, against a gap of 1.75 eV without spin–orbit coupling.", "Within 0.3 eV of their top, the valence bands have maxima at Γ (one valley), at a point near k = (0.04, 0, 0) (2 valleys, in one spin–orbit branch, 0.12 eV lower) and at Γ (one valley, in one spin–orbit branch, 0.14 eV lower). Here k is in the reciprocal axes of the conventional cell. Valleys with a barrier of under 15 meV between them count as one. Where the coupling parts the spins, a valley that is named for a point may lie beside it.", "The undoped values hang on the gap, and the coefficient above all on the assumption that electrons and holes have the same relaxation time. At 900 K they hold only for a perfect crystal, since a real one's defects can outnumber so few carriers. At 300 and 600 K the gap is too wide for the sums to give them.", "The highest power factor is sought among the dopings of 10¹⁷ to 10²¹ per cm³ that give the coefficient the carriers' own sign, and leave the Fermi level within 0.5 eV of the gap. At 300, 600 and 900 K it is still rising at one of those limits. At 300 K its coefficient is under 100 μV/K in size, so the carriers' own conduction of heat would leave a poor thermoelectric."]}, "run_times": {"this_property": ["r²SCAN single point, 2 runs (5 atoms): 4 s (64 k-points) and 9 s (320 k-points) on 4 vCPUs (AMD EPYC).", "r²SCAN single point with band energies, 3 runs (5 atoms, 64 k-points): from 5 s (bands at 8 k-points) to 10 s (bands at 92 k-points) on 4 vCPUs (AMD EPYC), summing to 21 s.", "r²SCAN+SOC single point with band energies, 3 runs (5 atoms, 64 k-points): from 7 s (bands at 65 k-points) to 18 s (bands at 216 k-points) on 16 vCPUs (AMD EPYC), summing to 38 s.", "r²SCAN+SOC single point with band energies (5 atoms, 64 k-points, bands at 18 k-points): 14 s on 4 vCPUs (Intel Xeon).", "BoltzTraP2, band interpolation and Boltzmann transport (5 atoms, 12 bands, 473 irreducible k-points): 22 s on 4 vCPUs (AMD EPYC).", "BoltzTraP2, band interpolation and search for valleys (5 atoms, 12 bands, 473 irreducible k-points): 20 s on 4 vCPUs (AMD EPYC).", "Together these used 16 vCPU-minutes."]}}